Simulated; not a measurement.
{"material": "GaSb/Cd₀.₄₃₇₅Mg₀.₅₆₂₅Se on GaSb(110)", "family": "junctions between semiconductors of different families", "design": {"substrate": "GaSb", "face": "110", "first": "GaSb", "second": "Cd0.4375Mg0.5625Se"}, "junction": "GaSb/Cd₀.₄₃₇₅Mg₀.₅₆₂₅Se on GaSb(110)", "substrate": "GaSb", "face": "110", "method": "VASP. Each layer is strained to the substrate's lattice and relaxed in r²SCAN+rVV10. Its band edges are HSE06's, plus the shift that spin–orbit coupling gives the valence edge in r²SCAN. A superlattice of the two, relaxed in r²SCAN, lines them up. An alloy's conduction edge is the centre of its lowest unfolded valley. Its valence edge comes from the centre of its cell's three top levels, split again by the standard three-band formula, with its parents' calculated splitting under this strain and the cell's own strength of spin–orbit coupling.", "check_against_measurements": {"summary": "Against 14 measured junctions between families, the barrier for holes missed by 0.38 eV on average and by up to 0.75. Ten have germanium or its tin alloy as one side, six of them from one laboratory, and all ten steps came out too large in size. Only two join a III–V to a II–VI, and both came out about 0.2 eV too small. The other two, with silicon and copper chloride, came out 0.6 eV too small, and silicon-rich layers were left out of these rules after that was seen. Ten were measured on (001), where the offset depends on the interface's make-up, and all were calculated on (110). Barriers for electrons missed by 0.34 on average, their changes were no better than predicting none, and the gaps weren't scored.", "properties": {"barrier for holes": {"bar": "missed, with values 0.38 eV off on average against a bar of 0.34, though its error in a change is 0.17 where predicting no change has 0.49", "least_change_taken_as_resolved": "0.65 eV"}}, "failed": {"barrier for electrons": "an error in a change of 0.34 eV, against a bar of 0.17 and 0.33 for predicting no change"}}, "limits": "The atoms are at rest and the interfaces abrupt. Each layer is taken as coherent and uniform, whether or not it could be grown so. This method's gaps are mostly too small, by up to about 0.3 eV in cubic III–V compounds, 0.5 in cubic II–VI ones and 0.9 in ZnO, so it can close a narrow gap that is really open. Real interfaces between families mix and dope each other, which is left out. Against the centre of the top levels in cells of 256 atoms, in r²SCAN without spin–orbit coupling, an alloy's valence edge was mostly within 0.04 eV, but up to 0.12 too low in alloys of very unlike anions, whose highest, partly localised level lay up to 0.18 above it. The small cell also mixes the valleys, so the conduction edge can lie 0.3 eV above the cell's lowest level, and is then uncertain by about 0.1.", "definition": "A barrier is the step in energy that a carrier meets in passing from the first layer into the second, as the mean of the superlattice's two interfaces. For electrons it is the second layer's conduction edge less the first's, and for holes the first layer's valence edge less the second's.", "barriers_eV": {"HSE06": {"electrons": -0.252, "holes": 1.841}, "HSE06 with spin–orbit coupling": {"electrons": -0.252, "holes": 1.989}}, "alignment_as_calculated": "of type II, with electrons in the second layer and holes in the first, whose edges lie 0.34 eV apart (within the method's error of touching), though its smaller barrier is near enough to zero for the method's error to change the type", "first_layer": {"material": "GaSb", "cell": "four atoms", "unstrained_a_by_Vegards_law_A": 6.109, "mean_strain_in_plane_percent": 0.0, "strain_along_growth_axis_percent": 0.0, "mean_tensile_stress_in_plane_GPa": -0.1, "mean_bond_lengths_A": {"Ga–Sb": 2.645}, "band_gap_eV": {"HSE06": 0.815, "HSE06 with spin–orbit coupling": 0.593}, "HSE06_valleys_above_conduction_edge_eV": {"Γ": [-0.0], "L": [0.19, 0.19, 0.19, 0.19], "Δ": [0.55, 0.55, 0.55], "X": [0.6, 0.6, 0.6]}, "r2SCAN_splitting_of_top_two_valence_bands_eV": 0.0, "structure_before_relaxing": {"cell_A": [[4.32, 0.0, 0.0], [0.0, 6.109, 0.0], [0.0, 0.0, 4.32]], "symbols": ["Ga", "Sb", "Ga", "Sb"], "positions_A": [[0.0, 0.0, 1.08], [0.0, 1.527, 3.24], [2.16, 3.054, 3.24], [2.16, 4.582, 1.08]]}, "structure_after_relaxing": {"cell_A": [[4.32, 0.0, 0.0], [0.0, 6.109, 0.0], [0.0, 0.0, 4.32]], "symbols": ["Ga", "Sb", "Ga", "Sb"], "positions_A": [[0.0, 0.0, 1.08], [0.0, 1.527, 3.24], [2.16, 3.054, 3.24], [2.16, 4.582, 1.08]]}}, "second_layer": {"material": "Cd0.4375Mg0.5625Se", "cell": "one special quasirandom structure of 32 atoms", "unstrained_a_by_Vegards_law_A": 6.013, "mean_strain_in_plane_percent": 1.6, "strain_along_growth_axis_percent": -1.57, "mean_tensile_stress_in_plane_GPa": 1.3, "mean_bond_lengths_A": {"Cd–Se": 2.662, "Mg–Se": 2.586}, "band_gap_eV": {"HSE06": 2.404, "HSE06 with spin–orbit coupling": 2.331}, "HSE06_valleys_above_conduction_edge_eV": {"Γ": [0.0], "L": [1.59, 1.58, 1.71, 1.71], "X": [1.62, 1.62, 1.61], "Δ": [1.77, 1.77, 1.75]}, "splitting_of_top_two_valence_bands_from_its_parents_under_this_strain_eV": 0.117, "small_cells_own_highest_level_above_the_valence_edge_eV": 0.006, "structure_before_relaxing": {"cell_A": [[8.639, 0.0, 0.0], [0.0, 12.218, 0.0], [0.0, 0.0, 8.423]], "symbols": ["Cd", "Se", "Cd", "Se", "Mg", "Se", "Mg", "Se", "Cd", "Se", "Cd", "Se", "Mg", "Se", "Cd", "Se", "Cd", "Se", "Mg", "Se", "Mg", "Se", "Mg", "Se", "Mg", "Se", "Cd", "Se", "Mg", "Se", "Mg", "Se"], "positions_A": [[0.0, 0.0, 1.053], [0.0, 1.527, 3.159], [2.16, 3.054, 3.159], [2.16, 4.582, 1.053], [0.0, 0.0, 5.265], [0.0, 1.527, 7.37], [2.16, 3.054, 7.37], [2.16, 4.582, 5.265], [0.0, 6.109, 1.053], [0.0, 7.636, 3.159], [2.16, 9.164, 3.159], [2.16, 10.691, 1.053], [0.0, 6.109, 5.265], [0.0, 7.636, 7.37], [2.16, 9.164, 7.37], [2.16, 10.691, 5.265], [4.32, 0.0, 1.053], [4.32, 1.527, 3.159], [6.48, 3.054, 3.159], [6.48, 4.582, 1.053], [4.32, 0.0, 5.265], [4.32, 1.527, 7.37], [6.48, 3.054, 7.37], [6.48, 4.582, 5.265], [4.32, 6.109, 1.053], [4.32, 7.636, 3.159], [6.48, 9.164, 3.159], [6.48, 10.691, 1.053], [4.32, 6.109, 5.265], [4.32, 7.636, 7.37], [6.48, 9.164, 7.37], [6.48, 10.691, 5.265]]}, "structure_after_relaxing": {"cell_A": [[8.639, 0.0, 0.0], [0.0, 12.218, 0.0], [0.0, 0.0, 8.371]], "symbols": ["Cd", "Se", "Cd", "Se", "Mg", "Se", "Mg", "Se", "Cd", "Se", "Cd", "Se", "Mg", "Se", "Cd", "Se", "Cd", "Se", "Mg", "Se", "Mg", "Se", "Mg", "Se", "Mg", "Se", "Cd", "Se", "Mg", "Se", "Mg", "Se"], "positions_A": [[-0.015, 0.025, 1.035], [-0.056, 1.573, 3.195], [2.172, 3.044, 3.169], [2.214, 4.594, 1.007], [-0.004, 0.02, 5.256], [0.0, 1.622, 7.276], [2.175, 3.036, 7.334], [2.171, 4.638, 5.307], [-0.022, 6.055, 1.025], [0.003, 7.58, 3.199], [2.165, 9.125, 3.158], [2.161, 10.714, 1.039], [-0.002, 6.034, 5.259], [-0.064, 7.646, 7.265], [2.159, 9.115, 7.293], [2.154, 10.798, 5.227], [4.344, 0.016, 1.029], [4.383, 1.552, 3.192], [6.474, 3.081, 3.152], [6.416, 4.536, 1.025], [4.324, -0.021, 5.231], [4.319, 1.586, 7.253], [6.463, 3.039, 7.286], [6.472, 4.606, 5.231], [4.333, 6.087, 1.03], [4.327, 7.568, 3.14], [6.486, 9.142, 3.178], [6.486, 10.656, 0.999], [4.325, 6.078, 5.236], [4.366, 7.61, 7.312], [6.456, 9.136, 7.297], [6.485, 10.762, 5.293]]}}, "superlattice_before_relaxing": {"cell_A": [[8.639, 0.0, 0.0], [0.0, 12.218, 0.0], [0.0, 0.0, 34.02]], "symbols": ["Ga", "Sb", "Ga", "Sb", "Ga", "Sb", "Ga", "Sb", "Ga", "Sb", "Ga", "Sb", "Ga", "Sb", "Ga", "Sb", "Ga", "Sb", "Ga", "Sb", "Ga", "Sb", "Ga", "Sb", "Ga", "Sb", "Ga", "Sb", "Ga", "Sb", "Ga", "Sb", "Ga", "Sb", "Ga", "Sb", "Ga", "Sb", "Ga", "Sb", "Ga", "Sb", "Ga", "Sb", "Ga", "Sb", "Ga", "Sb", "Ga", "Sb", "Ga", "Sb", "Ga", "Sb", "Ga", "Sb", "Ga", "Sb", "Ga", "Sb", "Ga", "Sb", "Ga", "Sb", "Cd", "Se", "Cd", "Se", "Mg", "Se", "Mg", "Se", "Cd", "Se", "Cd", "Se", "Mg", "Se", "Cd", "Se", "Cd", "Se", "Mg", "Se", "Mg", "Se", "Mg", "Se", "Mg", "Se", "Cd", "Se", "Mg", "Se", "Mg", "Se", "Cd", "Se", "Cd", "Se", "Mg", "Se", "Mg", "Se", "Cd", "Se", "Cd", "Se", "Mg", "Se", "Cd", "Se", "Cd", "Se", "Mg", "Se", "Mg", "Se", "Mg", "Se", "Mg", "Se", "Cd", "Se", "Mg", "Se", "Mg", "Se"], "positions_A": [[0.0, -0.0, 1.08], [0.0, 1.527, 3.24], [2.16, 3.054, 3.24], [2.16, 4.582, 1.08], [0.0, -0.0, 5.4], [0.0, 1.527, 7.56], [2.16, 3.054, 7.56], [2.16, 4.582, 5.4], [0.0, -0.0, 9.719], [0.0, 1.527, 11.879], [2.16, 3.054, 11.879], [2.16, 4.582, 9.719], [0.0, -0.0, 14.039], [0.0, 1.527, 16.199], [2.16, 3.054, 16.199], [2.16, 4.582, 14.039], [0.0, 6.109, 1.08], [0.0, 7.636, 3.24], [2.16, 9.164, 3.24], [2.16, 10.691, 1.08], [0.0, 6.109, 5.4], [0.0, 7.636, 7.56], [2.16, 9.164, 7.56], [2.16, 10.691, 5.4], [0.0, 6.109, 9.719], [0.0, 7.636, 11.879], [2.16, 9.164, 11.879], [2.16, 10.691, 9.719], [0.0, 6.109, 14.039], [0.0, 7.636, 16.199], [2.16, 9.164, 16.199], [2.16, 10.691, 14.039], [4.32, -0.0, 1.08], [4.32, 1.527, 3.24], [6.48, 3.054, 3.24], [6.48, 4.582, 1.08], [4.32, -0.0, 5.4], [4.32, 1.527, 7.56], [6.48, 3.054, 7.56], [6.48, 4.582, 5.4], [4.32, -0.0, 9.719], [4.32, 1.527, 11.879], [6.48, 3.054, 11.879], [6.48, 4.582, 9.719], [4.32, -0.0, 14.039], [4.32, 1.527, 16.199], [6.48, 3.054, 16.199], [6.48, 4.582, 14.039], [4.32, 6.109, 1.08], [4.32, 7.636, 3.24], [6.48, 9.164, 3.24], [6.48, 10.691, 1.08], [4.32, 6.109, 5.4], [4.32, 7.636, 7.56], [6.48, 9.164, 7.56], [6.48, 10.691, 5.4], [4.32, 6.109, 9.719], [4.32, 7.636, 11.879], [6.48, 9.164, 11.879], [6.48, 10.691, 9.719], [4.32, 6.109, 14.039], [4.32, 7.636, 16.199], [6.48, 9.164, 16.199], [6.48, 10.691, 14.039], [8.625, 0.025, 18.314], [8.584, 1.573, 20.474], [2.172, 3.044, 20.448], [2.214, 4.594, 18.286], [8.635, 0.02, 22.534], [0.0, 1.622, 24.555], [2.175, 3.036, 24.613], [2.171, 4.638, 22.586], [8.618, 6.055, 18.304], [0.003, 7.58, 20.478], [2.165, 9.125, 20.437], [2.161, 10.714, 18.318], [8.637, 6.034, 22.538], [8.576, 7.646, 24.544], [2.159, 9.115, 24.572], [2.154, 10.798, 22.506], [4.344, 0.016, 18.308], [4.383, 1.552, 20.471], [6.474, 3.081, 20.431], [6.416, 4.536, 18.304], [4.324, 12.197, 22.51], [4.319, 1.586, 24.532], [6.463, 3.039, 24.564], [6.472, 4.606, 22.51], [4.333, 6.087, 18.309], [4.327, 7.568, 20.419], [6.486, 9.142, 20.457], [6.486, 10.656, 18.278], [4.325, 6.078, 22.515], [4.366, 7.61, 24.591], [6.456, 9.136, 24.576], [6.485, 10.762, 22.571], [8.625, 0.025, 26.685], [8.584, 1.573, 28.845], [2.172, 3.044, 28.819], [2.214, 4.594, 26.657], [8.635, 0.02, 30.905], [0.0, 1.622, 32.925], [2.175, 3.036, 32.983], [2.171, 4.638, 30.956], [8.618, 6.055, 26.674], [0.003, 7.58, 28.848], [2.165, 9.125, 28.808], [2.161, 10.714, 26.689], [8.637, 6.034, 30.908], [8.576, 7.646, 32.914], [2.159, 9.115, 32.942], [2.154, 10.798, 30.876], [4.344, 0.016, 26.678], [4.383, 1.552, 28.842], [6.474, 3.081, 28.801], [6.416, 4.536, 26.674], [4.324, 12.197, 30.88], [4.319, 1.586, 32.902], [6.463, 3.039, 32.935], [6.472, 4.606, 30.88], [4.333, 6.087, 26.679], [4.327, 7.568, 28.789], [6.486, 9.142, 28.828], [6.486, 10.656, 26.648], [4.325, 6.078, 30.885], [4.366, 7.61, 32.962], [6.456, 9.136, 32.947], [6.485, 10.762, 30.942]]}, "superlattice_after_relaxing": {"cell_A": [[8.639, 0.0, 0.0], [0.0, 12.218, 0.0], [0.0, 0.0, 34.02]], "symbols": ["Ga", "Sb", "Ga", "Sb", "Ga", "Sb", "Ga", "Sb", "Ga", "Sb", "Ga", "Sb", "Ga", "Sb", "Ga", "Sb", "Ga", "Sb", "Ga", "Sb", "Ga", "Sb", "Ga", "Sb", "Ga", "Sb", "Ga", "Sb", "Ga", "Sb", "Ga", "Sb", "Ga", "Sb", "Ga", "Sb", "Ga", "Sb", "Ga", "Sb", "Ga", "Sb", "Ga", "Sb", "Ga", "Sb", "Ga", "Sb", "Ga", "Sb", "Ga", "Sb", "Ga", "Sb", "Ga", "Sb", "Ga", "Sb", "Ga", "Sb", "Ga", "Sb", "Ga", "Sb", "Cd", "Se", "Cd", "Se", "Mg", "Se", "Mg", "Se", "Cd", "Se", "Cd", "Se", "Mg", "Se", "Cd", "Se", "Cd", "Se", "Mg", "Se", "Mg", "Se", "Mg", "Se", "Mg", "Se", "Cd", "Se", "Mg", "Se", "Mg", "Se", "Cd", "Se", "Cd", "Se", "Mg", "Se", "Mg", "Se", "Cd", "Se", "Cd", "Se", "Mg", "Se", "Cd", "Se", "Cd", "Se", "Mg", "Se", "Mg", "Se", "Mg", "Se", "Mg", "Se", "Cd", "Se", "Mg", "Se", "Mg", "Se"], "positions_A": [[-0.027, 0.116, 1.118], [-0.003, 1.744, 3.207], [2.159, 3.281, 3.231], [2.159, 4.696, 1.02], [-0.0, 0.199, 5.361], [-0.0, 1.732, 7.525], [2.16, 3.259, 7.562], [2.159, 4.784, 5.402], [-0.001, 0.205, 9.684], [-0.001, 1.729, 11.846], [2.158, 3.258, 11.89], [2.159, 4.786, 9.724], [-0.0, 0.215, 14.006], [0.001, 1.698, 16.176], [2.166, 3.194, 16.145], [2.164, 4.804, 14.044], [-0.007, 6.199, 1.117], [-0.006, 7.843, 3.196], [2.159, 9.364, 3.265], [2.159, 10.856, 1.103], [-0.0, 6.313, 5.358], [-0.001, 7.838, 7.526], [2.159, 9.364, 7.576], [2.159, 10.888, 5.418], [-0.002, 6.311, 9.683], [-0.001, 7.842, 11.839], [2.158, 9.37, 11.895], [2.159, 10.897, 9.73], [-0.001, 6.326, 13.996], [-0.001, 7.801, 16.167], [2.188, 9.271, 16.159], [2.161, 10.898, 14.063], [4.345, 0.115, 1.12], [4.319, 1.743, 3.208], [6.477, 3.278, 3.242], [6.48, 4.68, 1.024], [4.319, 0.198, 5.36], [4.319, 1.731, 7.523], [6.478, 3.258, 7.566], [6.479, 4.786, 5.408], [4.32, 0.204, 9.681], [4.319, 1.733, 11.837], [6.48, 3.258, 11.899], [6.479, 4.784, 9.73], [4.318, 0.211, 13.987], [4.316, 1.68, 16.163], [6.469, 3.187, 16.156], [6.474, 4.804, 14.056], [4.326, 6.197, 1.11], [4.324, 7.841, 3.192], [6.478, 9.387, 3.237], [6.479, 10.795, 1.019], [4.319, 6.313, 5.359], [4.319, 7.837, 7.531], [6.479, 9.365, 7.567], [6.479, 10.89, 5.406], [4.32, 6.313, 9.693], [4.319, 7.845, 11.852], [6.48, 9.372, 11.893], [6.479, 10.896, 9.724], [4.319, 6.347, 14.022], [4.319, 7.731, 16.255], [6.45, 9.268, 16.155], [6.477, 10.9, 14.062], [8.636, -0.083, 18.289], [8.585, 1.362, 20.537], [2.163, 2.828, 20.449], [2.187, 4.448, 18.3], [8.626, -0.204, 22.568], [-0.002, 1.415, 24.577], [2.163, 2.842, 24.582], [2.164, 4.452, 22.575], [8.621, 6.011, 18.267], [-0.0, 7.402, 20.545], [2.166, 8.926, 20.423], [2.162, 10.542, 18.297], [8.628, 5.85, 22.574], [8.584, 7.451, 24.582], [2.173, 8.923, 24.552], [2.167, 10.612, 22.492], [4.327, -0.082, 18.291], [4.384, 1.365, 20.535], [6.486, 2.851, 20.443], [6.446, 4.405, 18.346], [4.336, 12.02, 22.564], [4.321, 1.408, 24.575], [6.476, 2.85, 24.577], [6.481, 4.399, 22.513], [4.33, 5.909, 18.397], [4.322, 7.364, 20.506], [6.476, 8.934, 20.449], [6.48, 10.529, 18.303], [4.337, 5.86, 22.585], [4.382, 7.412, 24.635], [6.472, 8.939, 24.574], [6.476, 10.559, 22.573], [8.626, -0.175, 26.711], [8.581, 1.37, 28.878], [2.167, 2.846, 28.784], [2.214, 4.393, 26.632], [8.63, -0.218, 30.909], [-0.003, 1.396, 32.963], [2.159, 2.852, 32.925], [2.161, 4.444, 30.916], [8.622, 5.861, 26.715], [-0.001, 7.385, 28.893], [2.172, 8.92, 28.798], [2.162, 10.511, 26.682], [8.631, 5.847, 30.95], [8.607, 7.478, 32.971], [2.159, 9.059, 33.024], [2.162, 10.617, 30.838], [4.336, -0.173, 26.715], [4.384, 1.357, 28.89], [6.476, 2.868, 28.779], [6.42, 4.34, 26.679], [4.33, 12.0, 30.923], [4.323, 1.401, 32.971], [6.481, 2.865, 32.901], [6.479, 4.406, 30.842], [4.333, 5.88, 26.706], [4.321, 7.341, 28.826], [6.467, 8.929, 28.791], [6.48, 10.464, 26.636], [4.329, 5.854, 30.929], [4.353, 7.479, 32.958], [6.481, 8.964, 32.91], [6.478, 10.56, 30.896]]}, "run_times": ["r²SCAN+rVV10 relaxation of a strained layer in VASP, 2 runs (4 to 32 atoms): 118 to 3,158 s each on 16 vCPUs (AMD EPYC, Intel Xeon).", "r²SCAN and HSE06 levels of a strained layer in VASP, 2 runs (4 to 32 atoms): 167 to 1,953 s each on 16 vCPUs (AMD EPYC, Intel Xeon).", "r²SCAN levels of a strained layer, without and with spin–orbit coupling, in VASP, 2 runs (4 to 32 atoms): 142 to 562 s each on 16 vCPUs (AMD EPYC, Intel Xeon).", "r²SCAN relaxation of the superlattice in VASP (128 atoms): 4,483 s on 60 vCPUs (AMD EPYC)."]}